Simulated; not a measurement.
{"formula": "Cu6MnWSe8", "space_group": "P-4m2", "property": "band gap", "method": {"name": "HSE06, without phonons or spin–orbit coupling", "program": "dft", "known_error": "In our tests HSE06 and r²SCAN disagreed on which magnets are half-metals, as on Co₂MnSi and Co₂FeSi, and we have no test of one spin's gap against measurement."}, "notes": ["HSE06 exaggerates a metal's splitting of the spins, and can make a half-metal of one that really has no such gap, or no moments.", "The calculation keeps the crystal's symmetry, so it could miss a gap that needs orbitals or charges to order, or atoms to pair.", "The remaining notes are on the crystal's structure and ground state.", "Without a U, r²SCAN can turn an insulating sulfide or selenide with moments into a metal, as r²SCAN did GaV₄S₈ in our tests, though most such metals had no gap in HSE06 either.", "r²SCAN can give a metal moments that are too large, or that the real one lacks, and can choose the wrong order."], "caution": "The crystal's structure or ground state is in some doubt; see the notes after the results.", "values": {"band_gap_eV": 0.0, "gap_of_one_spin_eV": 1.63}, "structure": {"cell": {"a": 7.9, "c": 5.591}, "sites": [["Cu", "1a", 0, 0, 0], ["Cu", "1b", 0.5, 0.5, 0], ["Cu", "4i", 0.2507, 0.2507, 0.5], ["Mn", "1c", 0.5, 0.5, 0.5], ["W", "1d", 0, 0, 0.5], ["Se", "4j", 0.2479, 0, 0.2531], ["Se", "4k", 0.2493, 0.5, 0.2505]], "relaxed_in": "r²SCAN", "starting_structure": "a calculated one, made by putting other elements into a structure from the Materials Project or the Crystallography Open Database and relaxing it with the learned potential PET-OMat"}, "ground_state": {"method": "r²SCAN", "program": "dft", "energy_above_hull_meV_per_atom": 10, "band_gap_eV": 0.0, "band_gap_with_spin_orbit_eV": 0.0, "magnetic_order": "ferromagnetic"}, "notes_on_the_results": {"notes": ["It is a half-metal in HSE06: the minority spin has a gap of 1.63 eV, with the Fermi level about 0.7 eV above the gap's lower edge.", "In r²SCAN it is a half-metal too.", "The remaining notes are on the crystal's structure and ground state.", "The Mn ions lie on a symmetry axis and, by a rough count from the net moment, may have their d level partly filled. Uniform strains that split it led to no clearly lower state, but no run started from a Jahn–Teller distortion that alternates from ion to ion. So r²SCAN could have missed a gap that needs such a distortion, or an order of the orbitals or charges."]}, "run_times": {"this_property": ["HSE06 single point with band energies, 2 runs (16 atoms, 54 k-points, bands at 12 k-points, spin-polarised): 2.0 to 2.3 min each on 32 vCPUs (Intel Xeon).", "PBEsol+U single point, 2 runs (16 atoms, 8 k-points, spin-polarised): 11 to 12 s each on 4 vCPUs (Intel Xeon).", "PBEsol+U search for the lowest filling of the orbitals (16 atoms, 8 k-points, spin-polarised, light settings): 25 s on 4 vCPUs (Intel Xeon).", "Together these used 2.4 vCPU-hours."]}}